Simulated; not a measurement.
{"formula": "K2TiO3", "space_group": "Cmcm", "property": "point defect", "of": {"defect": "interstitial K"}, "method": {"name": "HSE06 supercell at one k-point, with the atoms held where r²SCAN left them after a search in PBEsol, and corrected for its size", "program": "VASP 6.6.1, with our DFT code for the band gap and the permittivities, and pydefect 0.10.1 for the correction"}, "notes": ["Charges from +1 to −1 were calculated, in a supercell of 72 atoms whose images lie 10.0 Å apart. There, at one mean-value k-point, away from Γ, VASP relaxed six defect structures with PBEsol, and then, with r²SCAN, the best at each charge that the defect held. A relaxation stops, often at its first step in the second functional, once it is predicted to gain under 4 meV more in the first or 8 meV in the second, and that gain is counted. One that runs out of steps may have up to 50 meV left. The size correction (after Kumagai and Oba) uses a static permittivity of 7 to 24 by axis.", "Only its likeliest places were calculated, so a lower one may have been missed. Only the nearest neighbours are listed, so longer bonds may be left out.", "In such a compound of Ti, HSE06's gap may be too wide as well as too narrow, and the levels' depths err with it.", "The remaining notes are on the crystal's structure and ground state.", "In a wide-gap oxide of Ti, V, Nb, Ta, Mo or W, the gap in r²SCAN is typically 0 to 15% below the measured edge of absorption, by our tests."], "caution": "Some of these results are doubtful; see the notes after them.", "structure": {"cell": {"a": 10.029, "b": 6.955, "c": 5.446}, "sites": [["K", "8g", 0.1624, 0.1482, 0.25], ["Ti", "4c", 0, 0.5852, 0.25], ["O", "4c", 0, 0.8379, 0.25], ["O", "8e", 0.3737, 0, 0]], "relaxed_in": "r²SCAN", "starting_structure": "a calculated one from the Materials Project"}, "values": {"host_band_gap_eV": 5.19, "stable_charges": [1, 0], "further_charges_may_be_stable": true, "transition_levels": [{"charges": "+1/0", "above_valence_band_eV": null, "below_conduction_band_eV": null}]}, "ground_state": {"method": "r²SCAN", "program": "our DFT code", "energy_above_hull_meV_per_atom": 0, "magnetic_order": "none"}, "notes_on_the_results": {"notes": ["VASP then ran HSE06 on two of the defect's structures and on the perfect cell, with the atoms held. Those are the states that were stable in r²SCAN or might become so, and the hybrid hasn't tested any other charge. The valence-band top is the perfect cell's highest level, moved by r²SCAN's step from its k-point to the true top, and the gap of 5.2 eV is HSE06's by our DFT code.", "As the Fermi level rises through the gap, the defect's charge goes from +1 to 0. (+1/0) isn't settled: at a charge of 0, the study in r²SCAN, with self-interaction taken out, traps its electron, and the hybrid binds it less than that study does, and by under 0.6 eV if at all, on a structure from that study. It isn't known whether the defect can turn negative.", "Counting from the valence-band top, the study from r²SCAN's energies, in the same gap, has (+1/0) at 4.24 eV. That study's energy at a charge of 0 isn't plain r²SCAN's, whose self-interaction tends to spread a carrier. The trapped electron's energy is taken from its orbital, as calculated in the same structure without that carrier.", "At a charge of +1, it has 5 O at 2.47 to 2.84 Å and 2 K at 2.73 to 2.87 Å, and one K atom has moved 1.4 Å away from it.", "With self-interaction taken out, the study in r²SCAN traps an electron 0.95 eV from the conduction-band bottom, at a charge of 0. Methods can differ by half an eV or more on such a carrier, even on one structure.", "These further numbers aren't settled. A state at a charge of 0 isn't counted, since a carrier is bound less than in r²SCAN with its self-interaction taken out. If it is counted, then by HSE06's own states, at +1 and 0, (+1/0) lies 0.47 eV below the conduction-band bottom.", "No starting structure put a second electron into the first one's distortion, so a state with two may lie lower than any here, which would deepen its level or add one."], "on_the_method": {"known_error": "This sort of defect wasn't checked systematically, but donors' levels deeper than 0.1 eV were 0.3 eV from measured ones on average, and anion vacancies' 0.5 eV."}}, "run_times": {"this_property": ["Our DFT code, r²SCAN single point (12 atoms, 75 k-points): 8 s on 4 vCPUs (AMD EPYC).", "Our DFT code, HSE06 single point with band energies (12 atoms, 36 k-points, bands at 2 k-points): 36 s on 16 vCPUs (AMD EPYC).", "Our DFT code, r²SCAN single point with band energies (12 atoms, 90 k-points, bands at 4 k-points): 8 s on 4 vCPUs (AMD EPYC).", "Our DFT code, r²SCAN DFPT Γ-point phonons, permittivity and Born charges with their ground state (12 atoms, 75 k-points, further k-points of its own for the field's response): 27 s on 16 vCPUs (AMD EPYC).", "pydefect, finite-size charge corrections, 15 runs: 2 to 4 s each on 4 vCPUs, summing to 35 s.", "Its runs, timed or not, include those on the perfect crystal, and the semilocal search for the defect's structures."]}}